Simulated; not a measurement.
{"formula": "GdAlH6", "space_group": "R-3m", "property": "magnetic ground state among collinear orders", "method": {"name": "r²SCAN", "program": "dft", "known_error": "On compounds whose moments are Gd's in our tests, it told rightly whether a magnet has a net moment or is an antiferromagnet in 74 of 88, and gave a net moment to 14 of the 68 antiferromagnets. Its competing phases and elements may have used any of our builds. Put on one zero, their energies agreed within 0.13 meV per atom in nine of ten, but about one magnetic run in fifty ended in another state."}, "notes": ["The moments are spins alone, and a site's is that within a sphere whose radius is about 0.4 of its atom's shortest bond.", "The gap in r²SCAN is typically 20 to 30% too narrow, by our tests."], "caution": "Some of these results are doubtful; see the notes after them.", "structure": {"cell": {"a": 6.292, "c": 6.042}, "sites": [["Gd", "3a", 0, 0, 0], ["Al", "3b", 0, 0, 0.5], ["H", "18h", 0.1208, 0.8792, 0.6808]], "relaxed_in": "r²SCAN", "starting_structure": "a calculated one, made by putting other elements into a structure from the Materials Project or the Crystallography Open Database and relaxing it with the learned potential PET-OMat"}, "values": {"magnetic_order": "antiferromagnetic", "kind_of_order_is_decided_in_this_method": true, "net_moment_μB_per_formula_unit": 0.0, "site_moments_μB": {"Gd": [6.87, -6.87]}, "list_of_orders": [{"order": "the ground state's order (spins opposed in all of the Gd–Gd pairs at 4.15 Å)", "energy_meV_per_magnetic_atom": -2.4}, {"order": "spins opposed in half of the Gd–Gd pairs at 4.15 Å", "energy_meV_per_magnetic_atom": -1.4}, {"order": "spins opposed in 1/3 of the Gd–Gd pairs at 4.15 Å", "energy_meV_per_magnetic_atom": -1.4}, {"order": "spins opposed in 2/3 of the Gd–Gd pairs at 4.15 Å", "energy_meV_per_magnetic_atom": -1.0}, {"order": "parallel spins", "energy_meV_per_magnetic_atom": 0}]}, "ground_state": {"method": "r²SCAN", "program": "dft", "energy_above_hull_meV_per_atom": 14}, "notes_on_the_results": {"notes": ["By their coarse meshes of k-points, the list's energies can be several meV off.", "Spins are opposed in all of the Gd–Gd pairs at 4.15 Å and in none at 5.42 Å. The spins form alternating (001) layers, 2.0 Å apart.", "This is the lowest state found from five collinear starts. The list's distances and energies, per Gd, are from rougher runs with fewer k-points, on the structure relaxed from parallel spins. With the full k-points, and relaxed only where that promised a gain, this state lies 2.4 meV per Gd below parallel spins. Relaxing this order promised next to no gain, so its structure is the one to which the parallel start relaxed."]}}